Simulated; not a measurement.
{"formula": "Zn2SnSe4", "space_group": "P-42m", "property": "band gap under pressure", "method": {"name": "r²SCAN+rVV10, from cells of slightly less and more volume with the shape and atoms relaxed, at 0 K", "program": "dft", "known_error": "In our tests of r²SCAN on nine mostly stiff crystals without moments, the gap's dE/d ln V was on average 1.0 eV from the measured one and its dE/dP 7 meV per GPa, though a soft crystal's error per GPa can be many times that."}, "notes": ["The slopes leave out spin–orbit coupling, which can change them."], "caution": "Some of these results are doubtful; see the notes after them.", "structure": {"cell": {"a": 5.621, "c": 5.546}, "sites": [["Zn", "2e", 0.5, 0, 0], ["Sn", "1b", 0.5, 0.5, 0.5], ["Se", "4n", 0.2271, 0.2271, 0.2582]], "relaxed_in": "r²SCAN+rVV10", "starting_structure": "a calculated one from the Alexandria database"}, "values": {"gap_slope_with_pressure_meV_per_GPa": 6.0, "gap_slope_with_log_volume_eV": -0.28, "least_direct_gap_slope_with_log_volume_eV": -0.28, "hydrostatic_bulk_modulus_GPa": 46.3}, "ground_state": {"method": "r²SCAN+rVV10", "program": "dft", "energy_above_hull_meV_per_atom": 30, "band_gap_eV": 0.84, "band_gap_with_spin_orbit_eV": 0.78, "magnetic_order": "none"}, "notes_on_the_results": {"notes": ["With 2% less and more volume (steps of 0.02 in ln V), and the shape and atoms relaxed, the pressure changes by +0.97 and −0.88 GPa, which is a bulk modulus of 46.3 GPa. Each 1% of volume changes a by 0.38% and c by 0.24%.", "The r²SCAN+rVV10 gap changes by +5 meV when squeezed and by −6 meV when stretched, so dE/d ln V is −0.28 eV and dE/dP is 6.0 meV per GPa.", "The gap stays direct, so the least direct gap has nearly the same slope.", "A slope of under 1 eV in the volume is within the method's error, so even its sign is unsure.", "The remaining notes are on the crystal's structure and ground state.", "Another structure of this formula, one built by analogy in space group I-42m, lies 5 meV per atom below the crystal.", "At its size, the gap in r²SCAN+rVV10 is typically 20 to 40% too narrow, by our tests, and can be under half the real one."]}, "run_times": {"this_property": ["r²SCAN+rVV10 relaxation in a fixed cell, 7 runs (7 atoms, 250 k-points): from 6 s (1 step) to 14 s (3 steps) on 16 vCPUs (AMD EPYC), summing to 63 s.", "r²SCAN+rVV10 single point with band energies, 3 runs (7 atoms, 128 k-points): from 11 s (bands at 29 k-points) to 12 s (bands at 34 k-points) on 4 vCPUs, summing to 35 s.", "Together these used 19 vCPU-minutes."]}}